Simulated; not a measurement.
{"material": "amorphous SiO₂/largely crystalline HfO₂ with an oxide layer of 50% Ge and 50% La, at 3.6×10¹⁴ cations/cm²", "family": "thinner and thicker dipole layers between amorphous silica and largely crystalline hafnia", "design": {"dopant": "La", "codopant": "Ge", "share": 50, "cations": 4}, "added_cations_1e14_per_cm2": {"Ge": 1.81, "La": 1.81}, "method": "Learned potentials made this structure. NEP89 quenched the two films, and PET-MAD relaxed them, and then, with every mass set to 25 u, melted the middle of the stack at 5000 K, held it at 3200 K for 4.5 ps, cooled it to 1400 K in 9 ps and then to 100 K, and relaxed it. r²SCAN at 500 eV (PAW, Γ point, dipole correction) then relaxed it for up to 12 steps, towards 0.12 eV/Å. Atoms tagged 0 stayed where the potentials put them, and those tagged 2 moved as one body. The undoped stacks' and crystalline oxides' values were calculated beforehand in the DFT code, with the same PAW files. A threshold shift is the vacuum step of a blank, which is the same stack with a layer of HfO₂, less this stack's. The blank's layer has as many cations as this one. What HSE06 adds to the blank is taken from a blank with eight. No cell was tested for whether bonds still join the silica to the hafnia.", "check_against_measurements": "At this dose the method failed its check. With La, Al and Y, mean shifts from the blank were 0.165 V off, where predicting no shift gives 0.166, though the three came out in the measured order. From the stack with no layer, which wasn't the check's zero, they were 0.05 V off. The measured values were interpolated or scaled from other doses, and the other elements and quantities are unchecked at this one. No measured shift was compared for Ge. Measured with La alone, in other stacks: −55 mV for each 10¹⁴/cm² (Suarez-Segovia et al., IEEE Electron Device Letters), and −0.35 V from a cap of unknown dose (Sato et al., VLSI Symposium 2008).", "limits": "There is no silicon channel, gate metal or fixed charge, and the layer was put at the interface by hand. The potentials have no explicit long-range electrostatics. PET-MAD's energies favour large dipoles more than r²SCAN's do, so it probably exaggerates differences between layers. The slab's free faces can set its gap. The melt's height is fixed by an assumed volume for each oxide, which the added thickness mostly repeats.", "note": "This is one small glass. Its step scatters from glass to glass by 0.6 to 1.2 V, depending on the layer, so only the mean of many is a prediction. A state's shares are as the DFT code divides it among the atoms, and another division would give other shares.", "zero_of_the_shifts": "The blank only adds HfO₂ to HfO₂, which should shift nothing, yet its vacuum step lies 0.21 ± 0.05 V from that of the stack with no layer, for an unknown cause. So the zero of these shifts is unsure by about that much, and those from the blank were mostly more negative than the measured ones.", "threshold_shift_of_all_cells_V": {"mean": -0.225, "standard_error": 0.069, "cells": 127, "mean_from_the_stack_with_no_layer": -0.007}, "r2SCAN": {"vacuum_step_hafnia_less_silica_eV": -1.602, "slab_gap_eV": 4.137, "highest_filled_state_shares": {"O": 0.95, "Si": 0.01, "Hf": 0.03, "La": 0.0, "Ge": 0.0}, "lowest_empty_state_shares": {"O": 0.55, "Si": 0.03, "Hf": 0.19, "La": 0.03, "Ge": 0.2}, "threshold_shift_V": 0.841, "largest_force_left_eV_per_angstrom": 0.06, "dopants": {"Ge": {"effective_coordination_number": 3.98, "oxygen_bond_angstrom": 1.763, "share_of_its_oxygens_on_Si": 0.43, "share_of_its_oxygens_on_Hf": 0.43}, "La": {"effective_coordination_number": 5.61, "oxygen_bond_angstrom": 2.432, "share_of_its_oxygens_on_Si": 0.27, "share_of_its_oxygens_on_Hf": 0.91}}, "Si_O_Si_bridges": 43, "oxygens_on_one_Si": 10, "O_O_bonds": 0}, "structure_from_the_learned_potentials": {"cell_angstrom": [10.5, 10.5, 28.0], "elements": "O Si O O O Si Si Si Si O O Si O O Si O O Si O O O Si O O O O O Si Si Si O O O O O Si O Si O Si O O O Si Si O O O Si Si O O Si O Si O O O O O O Si O O Si O O O O O O Si Hf O O Hf O Hf O Hf O O Hf O Hf O O O O O Hf Hf Hf O O Hf O O O Hf O Hf O Hf O O O O Hf Hf Hf Hf O Hf O O O Hf O O O O O Hf O Hf O O O O Hf O O O O Hf O O O O O Hf O O O O O O La Ge O O O La Ge", "tags": "00010110100001111010110111100011010001011100000110011110100001100101011122221121112222111111222122112222111122111222211221212211111221112122221111111111111", "positions_angstrom": [[9.705, 2.914, 5.339], [5.353, 4.503, 6.75], [2.316, 9.972, 5.864], [6.13, 3.353, 10.601], [0.91, 6.389, 7.68], [9.101, 7.841, 14.884], [5.199, 9.863, 11.524], [0.956, 6.766, 6.08], [4.285, 8.222, 15.252], [6.154, 0.969, 7.946], [7.594, 1.298, 5.777], [10.492, 2.656, 8.49], [0.578, 3.699, 7.394], [8.152, 8.041, 10.743], [4.903, 2.364, 11.188], [2.046, 7.456, 10.141], [2.329, 10.113, 10.05], [9.18, 1.547, 6.116], [5.478, 9.913, 9.926], [6.654, 5.392, 6.371], [0.202, 4.052, 12.013], [2.358, 8.804, 11.01], [1.204, 1.643, 8.867], [1.114, 9.126, 12.061], [8.375, 6.872, 16.109], [5.251, 0.941, 11.984], [9.08, 2.518, 13.543], [7.882, 5.614, 7.376], [3.874, 9.891, 6.4], [2.011, 6.292, 8.865], [0.044, 7.205, 14.432], [6.647, 5.99, 10.224], [5.508, 2.968, 6.233], [3.759, 7.984, 16.759], [10.183, 0.298, 5.766], [0.75, 9.684, 6.329], [4.953, 0.424, 5.698], [8.059, 6.751, 9.78], [9.308, 1.839, 7.714], [0.003, 4.683, 10.496], [10.225, 10.355, 10.173], [4.121, 3.205, 12.292], [0.666, 5.363, 5.257], [6.073, 1.426, 6.38], [3.725, 6.947, 6.563], [9.153, 5.271, 6.532], [5.13, 4.514, 8.371], [1.461, 5.046, 9.793], [0.048, 2.652, 12.89], [10.303, 4.247, 6.073], [4.221, 5.457, 6.105], [9.89, 3.378, 9.765], [1.029, 0.096, 9.241], [9.019, 9.852, 12.415], [6.322, 4.534, 9.52], [3.804, 10.355, 7.965], [0.429, 1.242, 12.208], [2.442, 7.147, 5.627], [4.506, 8.368, 6.326], [0.769, 9.697, 7.963], [0.193, 8.203, 5.864], [7.93, 8.653, 12.242], [6.392, 9.132, 12.327], [7.91, 7.113, 8.027], [4.909, 0.551, 8.914], [2.756, 7.972, 14.569], [7.689, 4.542, 8.597], [4.302, 1.8, 9.759], [3.37, 6.848, 8.159], [3.817, 8.98, 11.761], [9.435, 5.904, 10.236], [10.442, 10.248, 11.773], [0.859, 6.613, 22.304], [0.851, 2.611, 20.736], [0.859, 5.136, 20.92], [4.357, 1.359, 22.316], [9.436, 1.34, 18.8], [4.307, 8.35, 18.622], [2.609, 5.463, 22.736], [0.689, 2.309, 18.507], [2.486, 9.067, 19.128], [2.083, 5.206, 14.821], [6.106, 4.023, 21.21], [6.109, 0.211, 22.743], [0.855, 1.356, 22.316], [7.855, 10.39, 20.922], [6.238, 1.421, 18.363], [2.344, 1.205, 18.685], [3.042, 6.588, 18.766], [6.28, 1.799, 14.977], [7.965, 2.968, 15.105], [4.212, 1.904, 18.658], [7.857, 6.612, 22.307], [4.354, 7.86, 20.729], [0.857, 10.391, 20.915], [9.669, 5.171, 17.334], [2.606, 2.653, 22.691], [7.852, 2.613, 20.731], [8.161, 1.557, 16.63], [9.511, 10.345, 17.164], [6.11, 7.902, 22.684], [7.856, 1.361, 22.315], [4.358, 10.388, 20.928], [2.607, 4.021, 21.215], [9.636, 3.896, 18.978], [6.656, 4.434, 14.621], [4.465, 10.307, 17.84], [9.496, 6.661, 18.625], [6.107, 9.274, 21.212], [9.606, 9.277, 21.201], [6.067, 0.435, 16.526], [4.364, 5.144, 18.462], [7.83, 4.195, 17.043], [4.358, 6.607, 22.311], [2.601, 7.905, 22.682], [9.599, 2.657, 22.692], [7.853, 7.862, 20.722], [0.93, 7.766, 18.554], [3.027, 3.731, 18.961], [9.608, 5.468, 22.734], [4.356, 5.136, 20.921], [0.888, 3.822, 17.069], [9.607, 7.908, 22.672], [6.424, 5.876, 16.002], [4.354, 2.609, 20.731], [2.606, 9.274, 21.207], [4.727, 4.874, 16.535], [0.915, 6.487, 16.876], [0.756, 9.098, 17.11], [9.293, 9.35, 15.377], [7.759, 7.978, 18.528], [9.608, 0.213, 22.732], [6.107, 5.461, 22.735], [9.534, 9.121, 18.961], [6.101, 6.679, 17.996], [7.812, 2.644, 18.531], [2.602, 0.211, 22.735], [6.147, 8.954, 19.241], [7.856, 5.14, 20.919], [0.859, 7.862, 20.718], [6.104, 2.654, 22.686], [9.605, 4.025, 21.215], [5.951, 3.888, 19.108], [5.432, 7.162, 14.885], [1.198, 2.73, 14.125], [8.184, 7.684, 13.533], [0.5, 1.205, 16.768], [4.117, 2.003, 16.622], [2.496, 10.495, 16.536], [1.54, 6.864, 15.232], [9.706, 4.451, 15.296], [4.772, 9.777, 15.21], [7.467, 9.518, 17.183], [4.491, 3.292, 14.547], [0.895, 3.984, 15.295]]}, "structure_after_r2SCAN": {"cell_angstrom": [10.5, 10.5, 28.0], "elements": "O Si O O O Si Si Si Si O O Si O O Si O O Si O O O Si O O O O O Si Si Si O O O O O Si O Si O Si O O O Si Si O O O Si Si O O Si O Si O O O O O O Si O O Si O O O O O O Si Hf O O Hf O Hf O Hf O O Hf O Hf O O O O O Hf Hf Hf O O Hf O O O Hf O Hf O Hf O O O O Hf Hf Hf Hf O Hf O O O Hf O O O O O Hf O Hf O O O O Hf O O O O Hf O O O O O Hf O O O O O O La Ge O O O La Ge", "tags": "00010110100001111010110111100011010001011100000110011110100001100101011122221121112222111111222122112222111122111222211221212211111221112122221111111111111", "positions_angstrom": [[9.705, 2.914, 5.339], [5.353, 4.503, 6.75], [2.316, 9.972, 5.864], [6.116, 3.359, 10.593], [0.91, 6.389, 7.68], [9.008, 8.098, 14.738], [5.113, 9.936, 11.53], [0.956, 6.766, 6.08], [4.143, 8.571, 15.006], [6.154, 0.969, 7.946], [7.594, 1.298, 5.777], [10.492, 2.656, 8.49], [0.578, 3.699, 7.394], [8.082, 8.102, 10.676], [4.825, 2.418, 11.117], [2.031, 7.463, 10.146], [2.317, 10.118, 10.043], [9.18, 1.547, 6.116], [5.438, 9.931, 9.945], [6.654, 5.392, 6.371], [0.182, 4.131, 11.974], [2.315, 8.819, 11.013], [1.204, 1.643, 8.867], [1.05, 9.176, 12.026], [8.279, 7.186, 15.987], [5.115, 1.016, 11.956], [8.994, 2.682, 13.44], [7.882, 5.614, 7.376], [3.874, 9.891, 6.4], [2.011, 6.292, 8.865], [-0.051, 7.494, 14.262], [6.644, 5.998, 10.214], [5.508, 2.968, 6.233], [3.577, 8.379, 16.509], [10.183, 0.298, 5.766], [0.75, 9.684, 6.329], [4.953, 0.424, 5.698], [8.038, 6.783, 9.754], [9.308, 1.839, 7.714], [-0.015, 4.727, 10.457], [10.209, 10.428, 10.151], [3.977, 3.317, 12.114], [0.666, 5.363, 5.257], [6.073, 1.426, 6.38], [3.725, 6.947, 6.563], [9.153, 5.271, 6.532], [5.13, 4.514, 8.371], [1.459, 5.05, 9.78], [-0.013, 2.742, 12.846], [10.303, 4.247, 6.073], [4.221, 5.457, 6.105], [9.886, 3.4, 9.751], [1.025, 0.104, 9.231], [8.946, 9.94, 12.33], [6.322, 4.542, 9.515], [3.804, 10.355, 7.965], [0.384, 1.293, 12.251], [2.442, 7.147, 5.627], [4.506, 8.368, 6.326], [0.769, 9.697, 7.963], [0.193, 8.203, 5.864], [7.854, 8.75, 12.149], [6.337, 9.249, 12.304], [7.91, 7.113, 8.027], [4.909, 0.551, 8.914], [2.661, 8.21, 14.294], [7.689, 4.542, 8.597], [4.274, 1.828, 9.688], [3.37, 6.848, 8.159], [3.761, 9.022, 11.784], [9.424, 5.951, 10.206], [10.396, 10.314, 11.749], [0.708, 7.0, 22.047], [0.699, 2.998, 20.478], [0.708, 5.524, 20.663], [4.206, 1.746, 22.059], [9.263, 1.689, 18.583], [4.163, 8.753, 18.363], [2.457, 5.85, 22.479], [0.51, 2.65, 18.287], [2.347, 9.456, 18.878], [1.955, 5.471, 14.607], [5.955, 4.41, 20.953], [5.958, 0.598, 22.485], [0.704, 1.743, 22.058], [7.704, 10.777, 20.664], [6.061, 1.811, 18.091], [2.188, 1.578, 18.444], [2.887, 6.982, 18.516], [6.117, 2.178, 14.769], [7.815, 3.316, 14.89], [4.039, 2.298, 18.389], [7.706, 6.999, 22.049], [4.202, 8.247, 20.471], [0.706, 10.778, 20.657], [9.528, 5.54, 17.124], [2.454, 3.04, 22.433], [7.701, 3.0, 20.473], [8.018, 1.916, 16.403], [9.361, 10.684, 16.923], [5.958, 8.289, 22.426], [7.705, 1.748, 22.057], [4.207, 10.774, 20.67], [2.456, 4.408, 20.957], [9.469, 4.253, 18.749], [6.519, 4.798, 14.384], [4.309, 10.696, 17.566], [9.389, 7.02, 18.422], [5.955, 9.661, 20.954], [9.455, 9.664, 20.943], [5.923, 0.784, 16.278], [4.226, 5.545, 18.221], [7.687, 4.554, 16.8], [4.206, 6.994, 22.054], [2.449, 8.292, 22.424], [9.448, 3.044, 22.435], [7.701, 8.249, 20.464], [0.829, 8.119, 18.308], [2.893, 4.128, 18.708], [9.457, 5.855, 22.477], [4.205, 5.523, 20.664], [0.736, 4.17, 16.879], [9.456, 8.295, 22.414], [6.306, 6.22, 15.775], [4.202, 2.996, 20.474], [2.454, 9.66, 20.949], [4.595, 5.258, 16.298], [0.815, 6.807, 16.666], [0.616, 9.448, 16.869], [9.143, 9.629, 15.163], [7.612, 8.339, 18.287], [9.457, 0.6, 22.475], [5.956, 5.848, 22.477], [9.36, 9.495, 18.701], [5.938, 7.057, 17.763], [7.655, 3.001, 18.284], [2.451, 0.598, 22.478], [6.006, 9.343, 18.98], [7.705, 5.527, 20.662], [0.708, 8.249, 20.46], [5.953, 3.041, 22.428], [9.454, 4.412, 20.958], [5.809, 4.278, 18.854], [5.325, 7.534, 14.696], [1.119, 2.915, 14.084], [8.082, 7.779, 13.433], [0.32, 1.563, 16.544], [3.899, 2.401, 16.362], [2.334, 10.891, 16.251], [1.457, 7.146, 15.027], [9.576, 4.774, 15.064], [4.613, 10.129, 14.945], [7.306, 9.876, 16.922], [4.318, 3.681, 14.348], [0.749, 4.274, 15.111]]}, "run_times": ["melt and quench of 2 cells with the learned potential PET-MAD, 64 runs (155 atoms): 2,180 to 5,433 s each on 4 vCPUs (AMD EPYC, Intel Xeon).", "r²SCAN relaxation, 128 runs (155 atoms): 104 to 811 s each on 16 vCPUs (AMD EPYC, Intel Xeon).", "HSE06 single point, 4 runs (155 atoms): 494 to 588 s each on 16 vCPUs (AMD EPYC)."]}